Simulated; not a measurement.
{"formula": "Sr2HIO6", "space_group": "P1", "property": "spin–orbit splittings at the band edges", "method": {"name": "r²SCAN with spin–orbit coupling", "program": "dft", "known_error": "In our tests on 11 semiconductors with no atom heavier than tellurium, r²SCAN's split-off energies were typically 5% under the measured ones (in Carrier and Wei, arXiv:cond-mat/0403409), while its gaps are usually too narrow, and its spin splittings have had only one test against measurement (Sakano et al., arXiv:1205.3005)."}, "notes": ["The bands, and so the gap, were made self-consistent with spin–orbit coupling, with no atom moved.", "Coordinates of k are in the reciprocal axes of the conventional cell.", "The remaining notes are on the crystal's structure and ground state.", "The gap in r²SCAN is typically 20 to 30% too narrow, by our tests."], "values": {"r²SCAN_gap_without_the_coupling_eV": 3.23, "r²SCAN_gap_with_the_coupling_eV": 3.24, "valence_top_at": "near k = (0.13, −0.04, 0.12)", "conduction_bottom_at": "Γ", "valence_spin_splitting_meV": 1, "conduction_spin_splitting_meV": 0, "conduction_spin_splitting_coefficient_α_eV_Å": "under 0.05"}, "structure": {"cell": {"a": 5.353, "b": 5.74, "c": 5.742, "alpha": 61.59, "beta": 64.72, "gamma": 61.97}, "sites": [["Sr", "1a", 0, 0, 0], ["Sr", "1a", 0.4774, 0.5414, 0.5203], ["H", "1a", 0.8507, 0.5566, 0.9596], ["I", "1a", 0.2387, 0.268, 0.2614], ["O", "1a", 0.0173, 0.5524, 0.4136], ["O", "1a", 0.0473, 0.5478, 0.9332], ["O", "1a", 0.4044, 0.0325, 0.549], ["O", "1a", 0.449, 0.0098, 0.0765], ["O", "1a", 0.518, 0.4483, 0.0382], ["O", "1a", 0.9284, 0.1371, 0.4152]], "relaxed_in": "r²SCAN", "starting_structure": "a calculated one from the Alexandria database"}, "ground_state": {"method": "r²SCAN", "program": "dft", "energy_above_hull_meV_per_atom": 19, "magnetic_order": "none"}, "notes_on_the_results": {"notes": ["Without the coupling, neither edge is a threefold level that lies clear of the other bands, so no split-off energy is given.", "Spins at the valence edge: the band's two branches lie 1.1 meV apart. The edge is a valley away from the k-points at which time reversal makes them meet, so it has no linear coefficient.", "Spins at the conduction edge: the band's two branches lie within 1 meV of each other. Near Γ they have no splitting that is linear in k, or one with a coefficient under 0.05 eV Å. The fit gives about 0.042, which is too small to be resolved here."]}, "run_times": {"this_property": ["r²SCAN+SOC single point with band energies (10 atoms, 80 k-points, with a search for the band edges over many further k-points): 14 s on 16 vCPUs (AMD EPYC)."]}}